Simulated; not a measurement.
{"formula": "C6H7NO3S", "space_group": "Pca2_1", "property": "refractive index and optical absorption", "method": {"name": "r²SCAN+rVV10 by independent particles, moved to HSE06's gap, without excitons, local fields, phonons or spin–orbit coupling", "program": "dft", "known_error": "In our tests on three crystals of molecules or rare-gas atoms the refractive index was 6 to 9% too high, partly because their relaxed cells are denser than the measured ones."}, "notes": ["Local fields, which are strong in a molecule or a molecular ion, would lower the index most along its bonds, and can halve the birefringence, though they hardly changed a carbonate's.", "The onsets rest on HSE06's gap, which is too narrow in such crystals, and leave out excitons, which lower a real edge and so take back much of that error, or reverse it. In our two tests, that gap lay 0.3 and 0.4 eV above the measured edge of absorption.", "The remaining notes are on the crystal's structure and ground state.", "In a crystal of molecules, the gap in r²SCAN+rVV10 was typically 35 to 45% narrower than by G₀W₀ in our tests."], "structure": {"cell": {"a": 7.439, "b": 7.21, "c": 13.787}, "sites": [["C", "4a", 0.0326, 0.2353, 0], ["C", "4a", 0.0338, 0.7376, 0.3045], ["C", "4a", 0.0695, 0.6173, 0.4658], ["C", "4a", 0.0733, 0.1183, 0.8392], ["C", "4a", 0.1038, 0.6045, 0.367], ["C", "4a", 0.1064, 0.1042, 0.938], ["H", "4a", 0.0672, 0.8166, 0.6353], ["H", "4a", 0.1028, 0.3418, 0.1331], ["H", "4a", 0.1461, 0.1128, 0.1216], ["H", "4a", 0.1223, 0.5155, 0.5161], ["H", "4a", 0.1306, 0.0182, 0.7894], ["H", "4a", 0.1857, 0.4926, 0.3386], ["H", "4a", 0.1872, -0.0083, 0.9667], ["O", "4a", 0.0685, 0.2321, 0.6231], ["O", "4a", 0.1798, 0.5548, 0.163], ["O", "4a", 0.2244, 0.8859, 0.1685], ["N", "4a", 0.0568, 0.217, 0.1041], ["S", "4a", 0.092, 0.7333, 0.1796]], "relaxed_in": "r²SCAN+rVV10", "starting_structure": "a measured one from the Crystallography Open Database"}, "values": {"refractive_index_at_long_wavelengths": 1.68, "electronic_permittivity": 2.82, "refractive_index_at_589_nm": 1.71, "refractive_index_at_589_nm_by_polarisation": {"along a": 1.62, "along b": 1.7, "along c": 1.81}, "birefringence_at_long_wavelengths": 0.174, "birefringence_at_589_nm": 0.196, "abbe_number": 31, "onset_of_direct_absorption_at_1_per_μm_eV": 5.52, "onset_above_band_gap_eV": 0.0, "onset_of_direct_absorption_at_10_per_μm_eV": 5.6, "direct_absorption_at_589_nm_per_μm": 0, "efficiency_of_an_ideal_solar_cell_0.5_μm_thick_by_direct_absorption_percent": 0.0}, "ground_state": {"method": "r²SCAN+rVV10", "program": "dft", "energy_above_hull_meV_per_atom": 183, "magnetic_order": "none"}, "notes_on_the_results": {"notes": ["Every transition is moved up by 0.92 eV, which makes the least direct gap 5.52 eV, as in HSE06. That is also its band gap.", "The transition across r²SCAN+rVV10's least direct gap, at Γ, is weak: its Kane energy 2|p|²/m is 0.55 eV, as a mean over polarisations (0.26 along a, 0.71 along b and 0.67 along c). Several states lie at each end, and the Kane energy is summed over those at one end. The first transition at that point whose mean Kane energy is 1 eV or more lies 0.21 eV higher. But absorption is strong just above that gap, so the transition across the least direct gap doesn't describe the edge.", "The polarisations' onsets lie close together: their spread, from where one reaches 1 per μm to where all do, is 0.01 eV.", "Up to 13 eV, the mean ε₂, smoothed by 0.1 eV, has peaks of 7.1 at 6.1 eV, 0.45 at 7.2 eV and 2.9 at 11.6 eV."]}, "run_times": {"this_property": ["HSE06 single point with band energies (72 atoms, 8 k-points, bands at 6 k-points): 51 s on 32 vCPUs (Intel Xeon).", "r²SCAN+rVV10 single point with independent-particle optics (72 atoms, 24 k-points, 297 bands, k·p interpolation between the k-points): 1.8 min on 16 vCPUs (Intel Xeon).", "r²SCAN+rVV10 single point with independent-particle optics (72 atoms, 24 k-points, 1 k-point for the optics, 118 empty bands): 92 s on 16 vCPUs (Intel Xeon).", "Together these used 80 vCPU-minutes."]}}